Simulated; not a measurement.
{"formula": "Ag2InAsSe4", "space_group": "P1", "property": "relaxed structure and formation energy", "method": {"name": "r²SCAN+rVV10", "program": "dft", "known_error": "On compounds with a large volume per atom in our tests, it missed measured formation enthalpies by 0.06 eV per atom and volumes by 1.7% on average. Its competing phases and elements may have used one too. Put on one zero, their energies agreed within 0.13 meV per atom in nine of ten, but about one magnetic run in fifty ended in another state."}, "notes": ["A learned potential took the relaxation's first steps, and DFT finished it. No distortion of lower symmetry was looked for, except any that an order of spins or orbitals brings, so the crystal may be unstable against one.", "The hull is built from a list of measured and predicted phases of these elements, in the same method. Most of those were relaxed by a learned potential and then loosely by DFT, which in a few left the potential's cell as it was.", "In our tests the cohesive energies of 22 transition metals missed by 0.4 eV per atom on average, and a compound carries its elements' errors in proportion.", "A label such as Ag1 counts that element's sites, in the structure's order.", "The formation energy is relative to fcc Ag, fcc In, grey As and trigonal Se.", "Our list of phases has no other structure of this formula, so none was compared.", "r²SCAN+rVV10 puts Cu's and Ag's filled d levels too high, so such a compound's gap is typically 0.6 to 1.1 eV too narrow, and can close."], "caution": "Some of these results are doubtful; see the notes after them.", "structure": {"cell": {"a": 4.176, "b": 6.867, "c": 6.779, "alpha": 81.27, "beta": 71.57, "gamma": 91.04}, "sites": [["Ag", "1a", 0, 0, 0], ["Ag", "1a", 0.2463, 0.7743, 0.5511], ["In", "1a", 0.5165, 0.4987, 0.0401], ["As", "1a", 0.7974, 0.2607, 0.5124], ["Se", "1a", 0.2799, 0.127, 0.2704], ["Se", "1a", 0.6077, 0.8485, 0.8089], ["Se", "1a", 0.8698, 0.5923, 0.2908], ["Se", "1a", 1.0568, 0.3693, 0.7579]], "relaxed_in": "r²SCAN+rVV10", "before_relaxation": {"source": "a calculated one from the Alexandria database", "space_group": "P1", "cell": {"a": 5.573, "b": 6.483, "c": 7.145, "alpha": 70.91, "beta": 67.27, "gamma": 89.47}, "sites": [["Ag", "1a", 0, 0, 0], ["Ag", "1a", 0.2328, 0.693, 0.5272], ["In", "1a", 0.4617, 0.4659, 0.0357], ["As", "1a", 0.6955, 0.2274, 0.5127], ["Se", "1a", 0.1048, 0.1062, 0.2965], ["Se", "1a", 0.3842, 0.8215, 0.7828], ["Se", "1a", 0.6725, 0.6074, 0.2524], ["Se", "1a", 0.8613, 0.3385, 0.7482]]}}, "values": {"formation_energy_eV_per_atom": -0.28, "energy_above_hull_meV_per_atom": 39, "cohesive_energy_eV_per_atom": 3.14, "band_gap_eV": 0.3, "gap_is_direct": false, "least_direct_gap_eV": 0.54, "density_g_per_cm3": 6.59, "volume_Å3_per_atom": 22.73, "magnetic_order": "none", "dimensions_of_bonding": 3, "is_polar": true, "nearest_neighbours_Å": {"As–Se": 2.45, "In–Se": 2.61, "Ag–Se": 2.67}, "neighbours": {"Ag1": "6 Se (4 at 2.67 to 2.77 and 2 at 3.10 to 3.20 Å) [AgSe₆ octahedron, uneven bonds, angles 80 to 103°]", "Ag2": "6 Se at 2.74 to 3.08 Å [AgSe₆ octahedron, uneven bonds, angles 75 to 107°]", "In": "6 Se (5 at 2.61 to 2.84 and 1 at 3.30 Å)", "As": "3 Se (1 at 2.45, 1 at 2.46 and 1 at 2.49 Å) [AsSe₃ trigonal pyramid]", "Se1": "1 As at 2.46 Å, 3 Ag (1 at 2.70, 1 at 2.82 and 1 at 3.20 Å) and 1 In at 2.77 Å", "Se2": "1 In at 2.61 Å and 4 Ag at 2.67 to 2.79 Å", "Se3": "1 As at 2.49 Å, 2 In at 2.71 and 2.84 Å and 3 Ag (1 at 3.06, 1 at 3.08 and 1 at 3.10 Å)", "Se4": "1 As at 2.45 Å, 2 In at 2.72 and 3.30 Å and 2 Ag at 2.77 and 2.89 Å"}, "shortest_distances_of_other_pairs_Å": {"Ag–Ag": 3.5, "Ag–In": 3.89}, "lowest_mixture_of_other_formulas": [{"formula": "AgAsSe2", "space_group": "R-3", "share_of_atoms": 0.5, "formation_energy_eV_per_atom": -0.141, "structure_is_by_analogy": true}, {"formula": "AgInSe2", "space_group": "I-42d", "share_of_atoms": 0.5, "formation_energy_eV_per_atom": -0.499, "structure_is_from": "the Materials Project"}], "energy_above_that_mixture_meV_per_atom": 39}, "notes_on_the_results": {"notes": ["With a gap as narrow as this crystal's, r²SCAN+rVV10 can put the wrong valley lowest, as it does in Ge.", "The crystal's relaxation moved far from the starting structure.", "Through its 6 Se, Ag1 shares edges with 5 Ag and 4 In, and corners with 3 Ag (Ag–Se–Ag 166 to 167°) and 4 As. Through its 6 Se, Ag2 shares edges with 5 Ag, 3 In and 1 As, and corners with 3 Ag (Ag–Se–Ag 166 to 167°), 3 In and 2 As. Through its 6 Se, In shares edges with 7 Ag, 2 In and 1 As, and corners with 3 Ag and 3 As. Through its 3 Se, As shares edges with 1 Ag and 1 In, and corners with 6 Ag and 3 In.", "No moments survive from a start with parallel spins.", "The band gap is indirect, from the zone-boundary point k = (0, 0.5, 0.5) to a point near k = (0.18, 0.26, 0.51). The least direct gap lies at the zone-boundary point k = (0, 0.5, 0.5). Here k is in the reciprocal axes of the conventional cell."]}, "run_times": {"relaxation_and_ground_state": ["The learned potential PET-MAD, first guess at the structure, which DFT may not use (8 atoms): 27 s on 4 vCPUs (AMD EPYC).", "r²SCAN+rVV10 single point (8 atoms, 48 k-points, spin-polarised): 23 s on 4 vCPUs (AMD EPYC).", "r²SCAN+rVV10 single point, 2 runs (8 atoms): 13 s (240 k-points) and 16 s (288 k-points) on 16 vCPUs (AMD EPYC).", "r²SCAN+rVV10 relaxation, 2 runs (8 atoms): 19 s (112 k-points, 6 steps) and 22 s (48 k-points, 13 steps) on 16 vCPUs (AMD EPYC).", "r²SCAN+rVV10 single point with band energies, 3 runs (8 atoms, 128 k-points): from 12 s (bands at 15 k-points) to 29 s (bands at 342 k-points) on 16 vCPUs (AMD EPYC), summing to 56 s.", "Together these used 37 vCPU-minutes."]}}